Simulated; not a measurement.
{"formula": "SrYGaS4", "space_group": "P2_1/m", "property": "Bader charges", "method": {"name": "r²SCAN, with Bader's analysis of the density", "program": "our DFT code", "known_error": "In our tests on over 100 crystals, our DFT code's and VASP's mean charges of an element differed by 0.01 e in the median, and by about 0.3 e at most, in perchlorates, where our DFT code's match a calculation with all the electrons."}, "notes": ["A Bader charge is not an oxidation state: in a salt it's usually smaller, and in an alloy it also counts how the atoms share the space.", "Our own script averages the atoms' charges, and gives any maximum of the density on a bond between two like atoms of a non-metal or metalloid to those atoms.", "The remaining notes are on the crystal's structure and ground state.", "The gap in r²SCAN is typically 20 to 30% too narrow, by our tests."], "values": {"mean_charges_e": {"Sr": 1.59, "Y": 2.06, "Ga": 1.28, "S": -1.23}, "mean_basin_volumes_Å3": {"Sr": 19.3, "Y": 15.0, "Ga": 11.3, "S": 30.1}}, "structure": {"cell": {"a": 6.512, "b": 6.663, "c": 8.017, "beta": 107.15}, "sites": [["Sr", "2e", 0.2478, 0.25, 0.0599], ["Y", "2e", 0.2223, 0.25, 0.5546], ["Ga", "2e", 0.7606, 0.25, 0.6803], ["S", "2e", 0.5489, 0.25, 0.4052], ["S", "2e", 0.5599, 0.25, 0.8629], ["S", "4f", 0.0019, 0.5051, 0.7292]], "relaxed_in": "r²SCAN", "starting_structure": "a calculated one from the Alexandria database"}, "ground_state": {"method": "r²SCAN", "program": "our DFT code", "energy_above_hull_meV_per_atom": 83, "magnetic_order": "none"}, "run_times": {"this_property": ["Our DFT code, r²SCAN single point with Bader charges (14 atoms, 120 k-points): 28 s on 4 vCPUs (AMD EPYC)."]}}